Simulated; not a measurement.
{"formula": "Pd8Zn2Bi", "space_group": "C2/m", "property": "Bader charges", "method": {"name": "r²SCAN, with Bader's analysis of the density", "program": "our DFT code", "known_error": "In our tests on over 100 crystals, our DFT code's and VASP's mean charges of an element differed by 0.01 e in the median, and by about 0.3 e at most, in perchlorates, where our DFT code's match a calculation with all the electrons."}, "notes": ["Sites are numbered by element in the order of the structure's list, and are given only where an element's atoms differ by 0.05 e or more.", "A Bader charge is not an oxidation state: in a salt it's usually smaller, and in an alloy it also counts how the atoms share the space.", "Our own script averages the atoms' charges, and gives any maximum of the density on a bond between two like atoms of a non-metal or metalloid to those atoms.", "Electrons between the atoms, as in an electride, count as an atom's unless the density has a maximum there.", "The values leave out spin–orbit coupling."], "values": {"mean_charges_e": {"Pd": -0.22, "Zn": 0.54, "Bi": 0.65}, "charges_of_unlike_sites_e": {"Pd1": -0.21, "Pd2": -0.21, "Pd3": -0.27, "Pd4": -0.19}, "mean_basin_volumes_Å3": {"Pd": 16.2, "Zn": 11.1, "Bi": 18.5}}, "structure": {"cell": {"a": 13.938, "b": 4.086, "c": 6.26, "beta": 107.18}, "sites": [["Pd", "4i", 0.1019, 0, 0.4726], ["Pd", "4i", 0.1817, 0, 0.9267], ["Pd", "4i", 0.3436, 0, 0.7749], ["Pd", "4i", 0.4566, 0, 0.2729], ["Zn", "4i", 0.2804, 0, 0.3463], ["Bi", "2a", 0, 0, 0]], "relaxed_in": "r²SCAN", "starting_structure": "a calculated one from the Alexandria database"}, "ground_state": {"method": "r²SCAN", "program": "our DFT code", "energy_above_hull_meV_per_atom": 25, "magnetic_order": "none"}, "run_times": {"this_property": ["Our DFT code, r²SCAN single point with Bader charges (11 atoms, 576 k-points): 23 s on 16 vCPUs (AMD EPYC)."]}}